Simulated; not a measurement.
{"material": "Ti₃Rh₅ on CdTe(110)", "family": "metallic compounds on III–V and II–VI semiconductors", "design": {"semiconductor": "CdTe", "face": "(110)", "contact": "Ti3Rh5"}, "name": "Ti₃Rh₅ on CdTe(110)", "semiconductor": "CdTe", "semiconductor_face": "(110)", "contact": "Ti3Rh5", "contact_structure": "relaxed from COD 1523696", "contact_space_group": "Pbam", "spin": "none, so any magnetic order is left out", "terminating_element": null, "segregated_element": null, "method": "Periodic cells of alternating semiconductor and contact, each with two interfaces and its own orientation of the contact, which takes the strain. The learned potential PET-MAD chose each cell's endings and arrangement. Our DFT code then relaxed all but the semiconductor's middle in r²SCAN (PAW, 480 eV). A barrier joins r²SCAN's Fermi level to the bulk's HSE06 band edges through the electrostatic potential in that middle, with spin–orbit coupling in the valence edge. It and the interface energy are means of the cell's two interfaces. The interface energy is against the bulk semiconductor and the strained contact, whose strain energy is the learned potential's, at the chemical potentials given, and against the pure element for any added atoms. A relaxation has settled once its forces are under 0.12 eV/Å and the next step promises under 0.03 eV, or once they are under 0.35 eV/Å and two steps have gained under 0.03 eV.", "check_against_measurements": {"summary": "This method failed its comparison with measurements on such contacts. Against 47 published barriers of cleanly laid contacts on III–V crystals, nearly all pure metals and two on an antimony-covered face, it was 0.30 eV off (root mean square), and 0.19 eV too low on average. The difference between two contacts on one crystal was 0.22 eV off, which is worse than the 0.17 eV of predicting none, though the difference between two semiconductors under one metal did beat that. These compounds, the ordered alloys and interface energies are unchecked. So these values are this method's, and aren't known to be a real contact's.", "properties": {}}, "notes": ["every interface is clean and at 0 K; the search lets the outer 3 to 4 Å of each crystal mix, which for a reactive metal can take up most or all of the contact, as that may be only 11 Å thick", "the search is short and can miss the lowest arrangement, and the barriers have no image lowering or band bending", "the k-mesh is shifted to leave out the zone's centre, so states at a band's very edge aren't sampled; a negative barrier means that the Fermi level lies in the band, and its size is rough", "VASP supplied the band edges' small steps from the k-mesh to the true extrema, and the spin–orbit shift", "the comparison with measurements above has no II–VI crystal; in a separate one, electron barriers on ZnS, ZnTe and CdTe were nearly 0.4 eV too low"], "caution": "Some of these results are doubtful; see the notes after them.", "electron_barrier_eV": 0.08, "hole_barrier_eV": 1.17, "hse06_band_gap_eV": 1.24, "interface_energy_J_per_m2": 1.12, "values_are": "means over the cells", "cells_without_a_result": 0, "barrier_standard_error_eV": 0.1, "barrier_standard_error_is": "from the 0.14 eV by which such a contact's cells usually scatter", "chemical_potentials_against_the_elements_eV": {"Cd": -0.57, "Te": -0.57, "Ti": -1.12, "Rh": -0.67}, "cells": [{"contact_face": "(110)", "contact_strains_percent": [-2.2, -3.0], "area_angstrom2": 91.3, "formula": "Cd36Rh60Te40Ti36", "electron_barrier_eV": 0.09, "hole_barrier_eV": 1.15, "interface_energy_J_per_m2": 1.15, "k_mesh": [4, 2, 1], "largest_force_eV_per_angstrom": 0.084, "relaxation_settled": true, "thickest_mixed_layer_angstrom": 0.0, "contact_atoms": 96, "contact_atoms_over_3.6_angstrom_from_the_semiconductors": 64, "structure_from_the_learned_potential": {"lattice_angstrom": [[4.639, 6.561, 0.0], [-9.278, 6.561, 0.0], [1.947, -5.588, 44.209]], "species": ["Rh", "Rh", "Ti", "Ti", "Rh", "Rh", "Rh", "Rh", "Ti", "Ti", "Ti", "Ti", "Rh", "Rh", "Rh", "Rh", "Ti", "Ti", "Rh", "Rh", "Rh", "Rh", "Te", "Cd", "Cd", "Te", "Te", "Te", "Cd", "Te", "Cd", "Te", "Cd", "Cd", "Te", "Te", "Te", "Cd", "Cd", "Te", "Cd", "Te", "Te", "Te", "Cd", "Cd", "Cd", "Te", "Te", "Te", "Cd", "Cd", "Cd", "Te", "Te", "Te", "Cd", "Cd", "Cd", "Te", "Te", "Te", "Cd", "Cd", "Cd", "Te", "Te", "Te", "Cd", "Cd", "Cd", "Te", "Te", "Te", "Cd", "Cd", "Cd", "Te", "Te", "Te", "Cd", "Cd", "Cd", "Cd", "Te", "Cd", "Te", "Te", "Cd", "Cd", "Cd", "Cd", "Te", "Te", "Te", "Te", "Te", "Te", "Rh", "Ti", "Rh", "Ti", "Rh", "Rh", "Ti", "Ti", "Rh", "Rh", "Rh", "Rh", "Ti", "Ti", "Rh", "Rh", "Rh", "Rh", "Ti", "Ti", "Ti", "Ti", "Rh", "Rh", "Rh", "Rh", "Ti", "Ti", "Rh", "Rh", "Rh", "Rh", "Ti", "Ti", "Rh", "Rh", "Rh", "Rh", "Ti", "Ti", "Rh", "Rh", "Rh", "Rh", "Ti", "Ti", "Rh", "Rh", "Rh", "Rh", "Ti", "Ti", "Ti", "Ti", "Rh", "Rh", "Rh", "Rh", "Ti", "Ti", "Rh", "Rh", "Rh", "Rh", "Ti", "Ti", "Rh", "Rh", "Rh", "Rh", "Ti", "Ti", "Rh", "Rh"], "cartesian_positions_angstrom": [[-7.138, 7.218, -18.588], [-4.818, 10.496, -18.582], [-2.624, 8.963, -18.096], [-4.955, 5.675, -18.068], [1.799, 3.37, -17.898], [4.08, 6.637, -17.86], [-0.903, 2.803, -17.556], [1.395, 6.066, -17.437], [-3.169, 11.782, -17.237], [-5.472, 8.528, -17.217], [-0.937, 5.264, -16.936], [1.457, 8.511, -16.913], [-3.188, 4.388, -16.805], [-0.824, 7.706, -16.75], [-3.514, 7.2, -16.387], [-1.287, 10.396, -16.36], [0.881, 1.543, -16.263], [3.185, 4.806, -16.198], [-6.259, 6.661, -15.8], [-3.969, 9.876, -15.696], [0.78, 3.946, -15.537], [3.19, 7.243, -15.392], [-1.687, 3.286, -14.645], [0.591, 6.557, -14.513], [-4.318, 5.335, -14.454], [-3.764, 12.322, -14.503], [-2.051, 8.5, -14.422], [-6.357, 9.096, -14.352], [3.017, 6.451, -12.826], [0.122, 5.183, -11.732], [-2.288, 9.821, -11.723], [-4.647, 4.928, -11.662], [-2.196, 3.516, -11.622], [2.166, 3.227, -11.444], [-4.737, 11.287, -11.148], [-2.266, 1.731, -9.388], [-2.314, 8.204, -9.378], [-4.62, 6.566, -9.295], [0.051, 6.62, -9.285], [-7.024, 8.088, -9.243], [-0.074, -0.02, -8.98], [-4.638, 4.919, -6.992], [-4.65, 11.364, -6.821], [0.008, 4.954, -6.998], [-2.283, 9.79, -6.987], [-7.008, 9.809, -6.957], [-2.308, 3.294, -6.955], [-2.32, 8.201, -4.639], [-6.959, 8.201, -4.639], [-2.32, 1.64, -4.639], [-4.639, 6.561, -4.639], [-9.278, 6.561, -4.639], [0.0, 6.561, -4.639], [-4.639, 4.92, -2.32], [-4.639, 11.481, -2.32], [0.0, 4.92, -2.32], [-2.32, 9.841, -2.32], [-6.959, 9.841, -2.32], [-2.32, 3.28, -2.32], [-2.32, 8.201, 0.0], [-6.959, 8.201, 0.0], [-2.32, 1.64, 0.0], [-4.639, 6.561, 0.0], [-9.278, 6.561, 0.0], [0.0, 6.561, 0.0], [-4.639, 4.92, 2.32], [-4.639, 11.481, 2.32], [0.0, 4.92, 2.32], [-2.32, 9.841, 2.32], [-6.959, 9.841, 2.32], [-2.32, 3.28, 2.32], [-2.32, 8.201, 4.639], [-6.959, 8.201, 4.639], [-2.32, 1.64, 4.639], [-4.639, 6.561, 4.639], [-9.278, 6.561, 4.639], [0.0, 6.561, 4.639], [-4.603, 4.853, 6.932], [-4.708, 11.392, 6.888], [0.019, 5.069, 7.045], [-2.338, 9.82, 6.972], [-7.091, 9.768, 7.003], [-2.188, 3.266, 6.956], [-4.646, 7.01, 8.668], [-7.111, 8.109, 9.395], [4.444, 6.271, 9.351], [-2.345, 8.363, 9.449], [-2.108, 1.82, 9.441], [0.298, 6.508, 9.688], [-0.514, 3.948, 10.664], [-4.023, 10.371, 10.66], [2.406, 4.278, 10.721], [-2.475, 4.628, 12.751], [-0.069, 7.837, 12.758], [1.704, 4.147, 13.59], [-3.447, 10.244, 13.614], [-5.767, 6.958, 13.636], [-0.736, 0.939, 13.862], [-3.624, 2.984, 14.724], [-0.831, 3.619, 14.728], [-1.313, 6.262, 14.749], [1.357, 6.685, 14.746], [-8.082, 6.13, 14.964], [-5.761, 9.408, 14.968], [-1.398, 8.797, 14.962], [-3.731, 5.505, 15.012], [-5.94, 4.614, 15.511], [-3.624, 7.903, 15.525], [0.952, 2.218, 15.916], [3.258, 5.472, 15.925], [-6.225, 7.278, 16.401], [-3.908, 10.561, 16.406], [-1.774, 1.675, 16.313], [0.535, 4.949, 16.504], [0.214, 7.666, 16.809], [-2.126, 4.36, 16.814], [0.174, 0.295, 17.289], [-4.4, 3.523, 17.26], [-2.063, 6.798, 17.261], [2.508, 3.56, 17.317], [-2.045, 9.24, 17.607], [-4.357, 5.963, 17.621], [-7.085, 5.426, 17.905], [-4.758, 8.701, 17.922], [2.016, 6.404, 18.23], [-0.334, 3.079, 18.23], [-5.118, 11.422, 18.7], [-7.444, 8.133, 18.702], [-0.529, 5.713, 18.906], [-2.787, 2.386, 18.836], [-0.507, 8.18, 19.651], [-2.851, 4.865, 19.651], [-3.028, 7.48, 19.706], [-5.388, 4.225, 19.713], [1.598, 4.205, 19.716], [-0.692, 0.904, 19.763], [-3.235, 10.068, 19.794], [-5.542, 6.809, 19.8], [-5.527, 9.246, 20.5], [-7.823, 5.948, 20.49], [1.377, 6.83, 20.73], [-0.95, 3.539, 20.729], [3.509, 5.302, 21.201], [1.204, 2.038, 21.196], [-1.312, 6.264, 21.493], [-3.633, 2.984, 21.446], [-1.701, 9.003, 21.78], [-4.025, 5.717, 21.78], [0.643, 4.882, 22.154], [-1.674, 1.601, 22.171], [-4.005, 8.162, 22.201], [-6.33, 4.892, 22.21], [-3.97, 10.597, 22.573], [-6.289, 7.328, 22.576], [-6.682, 10.062, 22.845], [-9.001, 6.778, 22.817], [0.101, 7.732, 23.15], [-2.222, 4.44, 23.15], [2.234, 6.215, 23.588], [-0.074, 2.931, 23.588], [-2.456, 7.068, 23.826], [-4.751, 3.782, 23.802], [-2.459, 9.534, 24.562], [-4.798, 6.261, 24.588], [-5.023, 8.871, 24.697], [-7.352, 5.62, 24.7], [-0.306, 5.552, 24.588], [-2.616, 2.268, 24.623], [-5.179, 11.443, 24.746], [-7.479, 8.171, 24.777], [1.823, 4.049, 25.464], [-0.484, 0.757, 25.443]]}, "structure_relaxed_in_r2scan": {"lattice_angstrom": [[4.639, 6.561, 0.0], [-9.278, 6.561, 0.0], [2.011, -5.649, 44.213]], "species": ["Rh", "Rh", "Ti", "Ti", "Rh", "Rh", "Rh", "Rh", "Ti", "Ti", "Ti", "Ti", "Rh", "Rh", "Rh", "Rh", "Ti", "Ti", "Rh", "Rh", "Rh", "Rh", "Te", "Cd", "Cd", "Te", "Te", "Te", "Cd", "Te", "Cd", "Te", "Cd", "Cd", "Te", "Te", "Te", "Cd", "Cd", "Te", "Cd", "Te", "Te", "Te", "Cd", "Cd", "Cd", "Te", "Te", "Te", "Cd", "Cd", "Cd", "Te", "Te", "Te", "Cd", "Cd", "Cd", "Te", "Te", "Te", "Cd", "Cd", "Cd", "Te", "Te", "Te", "Cd", "Cd", "Cd", "Te", "Te", "Te", "Cd", "Cd", "Cd", "Te", "Te", "Te", "Cd", "Cd", "Cd", "Cd", "Te", "Cd", "Te", "Te", "Cd", "Cd", "Cd", "Cd", "Te", "Te", "Te", "Te", "Te", "Te", "Rh", "Ti", "Rh", "Ti", "Rh", "Rh", "Ti", "Ti", "Rh", "Rh", "Rh", "Rh", "Ti", "Ti", "Rh", "Rh", "Rh", "Rh", "Ti", "Ti", "Ti", "Ti", "Rh", "Rh", "Rh", "Rh", "Ti", "Ti", "Rh", "Rh", "Rh", "Rh", "Ti", "Ti", "Rh", "Rh", "Rh", "Rh", "Ti", "Ti", "Rh", "Rh", "Rh", "Rh", "Ti", "Ti", "Rh", "Rh", "Rh", "Rh", "Ti", "Ti", "Ti", "Ti", "Rh", "Rh", "Rh", "Rh", "Ti", "Ti", "Rh", "Rh", "Rh", "Rh", "Ti", "Ti", "Rh", "Rh", "Rh", "Rh", "Ti", "Ti", "Rh", "Rh"], "cartesian_positions_angstrom": [[-7.14, 7.219, -18.646], [-4.817, 10.51, -18.623], [-2.635, 8.984, -18.064], [-4.966, 5.681, -18.049], [1.836, 3.345, -17.933], [4.091, 6.652, -17.866], [-0.88, 2.853, -17.647], [1.387, 6.039, -17.498], [-3.164, 11.806, -17.247], [-5.468, 8.505, -17.234], [-0.98, 5.304, -16.912], [1.566, 8.452, -16.936], [-3.196, 4.345, -16.735], [-0.804, 7.736, -16.742], [-3.58, 7.22, -16.372], [-1.337, 10.466, -16.37], [0.836, 1.571, -16.288], [3.214, 4.79, -16.279], [-6.341, 6.731, -15.757], [-4.017, 9.921, -15.703], [0.756, 3.998, -15.597], [3.193, 7.184, -15.32], [-1.633, 3.254, -14.649], [0.6, 6.596, -14.591], [-4.378, 5.343, -14.446], [-3.825, 12.34, -14.481], [-2.063, 8.558, -14.449], [-6.378, 9.123, -14.341], [2.916, 6.399, -12.78], [0.144, 5.156, -11.659], [-2.278, 9.749, -11.759], [-4.649, 4.924, -11.646], [-2.193, 3.534, -11.692], [2.201, 3.198, -11.483], [-4.695, 11.252, -11.148], [-2.269, 1.734, -9.402], [-2.288, 8.184, -9.344], [-4.597, 6.55, -9.291], [0.068, 6.592, -9.248], [-7.004, 8.074, -9.242], [-0.079, -0.021, -9.034], [-4.63, 4.912, -6.971], [-4.645, 11.385, -6.831], [0.022, 4.93, -6.958], [-2.289, 9.796, -7.001], [-6.984, 9.798, -6.983], [-2.302, 3.28, -6.983], [-2.32, 8.201, -4.639], [-6.959, 8.201, -4.639], [-2.32, 1.64, -4.639], [-4.639, 6.561, -4.639], [-9.278, 6.561, -4.639], [0.0, 6.561, -4.639], [-4.639, 4.92, -2.32], [-4.639, 11.481, -2.32], [0.0, 4.92, -2.32], [-2.32, 9.841, -2.32], [-6.959, 9.841, -2.32], [-2.32, 3.28, -2.32], [-2.32, 8.201, 0.0], [-6.959, 8.201, 0.0], [-2.32, 1.64, 0.0], [-4.639, 6.561, 0.0], [-9.278, 6.561, 0.0], [0.0, 6.561, 0.0], [-4.639, 4.92, 2.32], [-4.639, 11.481, 2.32], [0.0, 4.92, 2.32], [-2.32, 9.841, 2.32], [-6.959, 9.841, 2.32], [-2.32, 3.28, 2.32], [-2.32, 8.201, 4.639], [-6.959, 8.201, 4.639], [-2.32, 1.64, 4.639], [-4.639, 6.561, 4.639], [-9.278, 6.561, 4.639], [0.0, 6.561, 4.639], [-4.599, 4.853, 6.942], [-4.702, 11.402, 6.862], [0.01, 5.054, 7.024], [-2.343, 9.811, 6.988], [-7.091, 9.78, 7.008], [-2.177, 3.233, 7.012], [-4.638, 7.006, 8.702], [-7.082, 8.15, 9.414], [4.462, 6.308, 9.328], [-2.33, 8.355, 9.442], [-2.129, 1.813, 9.504], [0.303, 6.395, 9.732], [-0.454, 3.868, 10.943], [-3.954, 10.429, 10.666], [2.466, 4.393, 10.689], [-2.615, 4.685, 12.737], [-0.155, 7.896, 12.769], [1.698, 4.15, 13.501], [-3.486, 10.28, 13.587], [-5.775, 6.933, 13.685], [-0.782, 0.986, 13.838], [-3.626, 2.985, 14.72], [-0.827, 3.665, 14.636], [-1.329, 6.266, 14.735], [1.342, 6.652, 14.664], [-8.134, 6.154, 14.923], [-5.796, 9.428, 14.921], [-1.498, 8.863, 14.956], [-3.762, 5.527, 15.066], [-6.004, 4.655, 15.565], [-3.674, 7.937, 15.606], [0.937, 2.242, 15.867], [3.224, 5.468, 15.874], [-6.263, 7.304, 16.453], [-3.947, 10.574, 16.429], [-1.758, 1.667, 16.307], [0.524, 4.945, 16.462], [0.224, 7.659, 16.744], [-2.116, 4.344, 16.776], [0.163, 0.295, 17.258], [-4.424, 3.526, 17.271], [-2.048, 6.797, 17.281], [2.496, 3.566, 17.299], [-2.095, 9.265, 17.632], [-4.392, 5.991, 17.651], [-7.127, 5.453, 17.977], [-4.807, 8.728, 17.989], [1.997, 6.403, 18.177], [-0.339, 3.088, 18.185], [-5.138, 11.437, 18.724], [-7.472, 8.146, 18.728], [-0.504, 5.692, 18.871], [-2.803, 2.389, 18.804], [-0.501, 8.16, 19.636], [-2.832, 4.861, 19.634], [-3.036, 7.483, 19.704], [-5.372, 4.209, 19.703], [1.608, 4.2, 19.705], [-0.707, 0.909, 19.71], [-3.242, 10.085, 19.821], [-5.561, 6.806, 19.824], [-5.557, 9.26, 20.533], [-7.869, 5.979, 20.524], [1.4, 6.808, 20.686], [-0.923, 3.523, 20.681], [3.504, 5.31, 21.237], [1.191, 2.036, 21.231], [-1.278, 6.236, 21.437], [-3.593, 2.954, 21.401], [-1.668, 8.982, 21.758], [-3.995, 5.69, 21.758], [0.657, 4.864, 22.164], [-1.656, 1.587, 22.16], [-3.991, 8.15, 22.19], [-6.328, 4.891, 22.206], [-3.987, 10.604, 22.578], [-6.302, 7.337, 22.579], [-6.696, 10.066, 22.879], [-9.012, 6.787, 22.868], [0.132, 7.707, 23.101], [-2.192, 4.416, 23.095], [2.247, 6.206, 23.615], [-0.07, 2.916, 23.629], [-2.418, 7.029, 23.796], [-4.705, 3.754, 23.76], [-2.393, 9.484, 24.506], [-4.748, 6.218, 24.551], [-4.962, 8.829, 24.659], [-7.294, 5.582, 24.666], [-0.274, 5.524, 24.572], [-2.589, 2.245, 24.602], [-5.145, 11.423, 24.771], [-7.436, 8.137, 24.799], [1.845, 4.04, 25.49], [-0.49, 0.756, 25.476]]}}, {"contact_face": "(010)", "contact_strains_percent": [5.8, -2.2], "area_angstrom2": 91.3, "formula": "Cd36Rh72Te38Ti45", "electron_barrier_eV": 0.06, "hole_barrier_eV": 1.18, "interface_energy_J_per_m2": 1.1, "rough_electron_barriers_at_the_semiconductors_upper_and_lower_faces_from_the_field_in_its_middle_eV": [0.14, -0.01], "k_mesh": [4, 2, 1], "largest_force_eV_per_angstrom": 0.115, "relaxation_settled": true, "thickest_mixed_layer_angstrom": 0.0, "contact_atoms": 117, "contact_atoms_over_3.6_angstrom_from_the_semiconductors": 84, "structure_from_the_learned_potential": {"lattice_angstrom": [[4.639, 6.561, 0.0], [-9.278, 6.561, 0.0], [-0.592, -3.776, 47.108]], "species": ["Ti", "Ti", "Ti", "Ti", "Rh", "Rh", "Rh", "Rh", "Ti", "Rh", "Rh", "Ti", "Ti", "Ti", "Rh", "Rh", "Rh", "Rh", "Rh", "Rh", "Ti", "Ti", "Te", "Cd", "Te", "Te", "Cd", "Te", "Cd", "Te", "Te", "Cd", "Cd", "Te", "Cd", "Te", "Te", "Te", "Cd", "Cd", "Cd", "Te", "Te", "Te", "Cd", "Cd", "Cd", "Te", "Te", "Te", "Cd", "Cd", "Cd", "Te", "Te", "Te", "Cd", "Cd", "Cd", "Te", "Te", "Te", "Cd", "Cd", "Cd", "Te", "Te", "Te", "Cd", "Cd", "Cd", "Te", "Te", "Te", "Cd", "Cd", "Cd", "Te", "Cd", "Cd", "Te", "Cd", "Te", "Cd", "Cd", "Te", "Cd", "Te", "Te", "Te", "Cd", "Te", "Cd", "Te", "Te", "Cd", "Ti", "Ti", "Ti", "Rh", "Rh", "Rh", "Rh", "Rh", "Rh", "Ti", "Ti", "Rh", "Ti", "Ti", "Rh", "Rh", "Rh", "Rh", "Rh", "Ti", "Ti", "Ti", "Ti", "Rh", "Rh", "Rh", "Rh", "Rh", "Rh", "Rh", "Rh", "Ti", "Ti", "Ti", "Ti", "Rh", "Rh", "Rh", "Rh", "Rh", "Rh", "Rh", "Rh", "Ti", "Ti", "Ti", "Ti", "Rh", "Rh", "Rh", "Rh", "Ti", "Ti", "Ti", "Ti", "Rh", "Rh", "Rh", "Rh", "Rh", "Rh", "Rh", "Rh", "Ti", "Ti", "Ti", "Ti", "Rh", "Rh", "Rh", "Rh", "Ti", "Ti", "Ti", "Ti", "Rh", "Rh", "Rh", "Rh", "Rh", "Rh", "Rh", "Rh", "Ti", "Ti", "Ti", "Ti", "Rh", "Rh", "Rh", "Rh", "Rh", "Rh", "Rh", "Rh"], "cartesian_positions_angstrom": [[1.74, 3.251, -15.977], [3.905, 6.347, -15.966], [-2.878, 6.467, -15.995], [-0.654, 9.586, -15.971], [-0.711, 4.878, -15.634], [1.569, 8.108, -15.633], [-3.112, 11.398, -15.62], [-5.382, 8.208, -15.604], [-5.677, 5.896, -14.758], [-3.434, 4.327, -14.776], [-8.09, 7.599, -14.704], [-1.071, 2.632, -14.545], [-3.364, 9.175, -14.46], [1.191, 5.954, -14.442], [-1.084, 7.51, -14.439], [-5.559, 10.745, -14.343], [-1.328, 10.27, -13.522], [-3.737, 6.874, -13.509], [1.085, 3.561, -13.437], [3.37, 6.9, -13.425], [-3.668, 12.208, -13.236], [-6.327, 8.475, -13.185], [-1.675, 5.141, -12.966], [1.008, 8.714, -12.91], [-4.38, 9.955, -11.834], [-5.702, 5.857, -11.865], [-1.791, 8.198, -11.824], [1.855, 5.459, -11.69], [0.022, 1.876, -11.594], [-2.272, 2.064, -9.441], [-7.102, 8.425, -9.343], [0.383, 6.523, -9.38], [-4.876, 6.661, -9.128], [-2.241, 7.796, -9.124], [-0.129, 0.429, -8.62], [-4.695, 4.892, -6.962], [-4.622, 11.388, -6.938], [0.04, 5.001, -7.0], [-2.274, 9.736, -7.014], [-7.025, 9.864, -6.892], [-2.286, 3.356, -6.909], [-2.32, 8.201, -4.639], [-6.959, 8.201, -4.639], [-2.32, 1.64, -4.639], [-4.639, 6.561, -4.639], [-9.278, 6.561, -4.639], [0.0, 6.561, -4.639], [-4.639, 4.92, -2.32], [-4.639, 11.481, -2.32], [0.0, 4.92, -2.32], [-2.32, 9.841, -2.32], [-6.959, 9.841, -2.32], [-2.32, 3.28, -2.32], [-2.32, 8.201, 0.0], [-6.959, 8.201, 0.0], [-2.32, 1.64, 0.0], [-4.639, 6.561, 0.0], [-9.278, 6.561, 0.0], [0.0, 6.561, 0.0], [-4.639, 4.92, 2.32], [-4.639, 11.481, 2.32], [0.0, 4.92, 2.32], [-2.32, 9.841, 2.32], [-6.959, 9.841, 2.32], [-2.32, 3.28, 2.32], [-2.32, 8.201, 4.639], [-6.959, 8.201, 4.639], [-2.32, 1.64, 4.639], [-4.639, 6.561, 4.639], [-9.278, 6.561, 4.639], [0.0, 6.561, 4.639], [-4.644, 4.916, 6.975], [-4.646, 11.486, 7.0], [-0.001, 4.932, 6.93], [-2.332, 9.83, 6.973], [-6.96, 9.857, 6.927], [-2.312, 3.312, 6.904], [-6.964, 8.109, 9.182], [-0.017, 6.578, 9.224], [-4.616, 6.561, 9.283], [2.29, 8.222, 9.22], [4.567, 6.569, 9.321], [-2.343, 8.252, 9.379], [-2.172, 3.574, 11.234], [-6.86, 9.835, 11.346], [0.185, 4.963, 11.474], [-2.43, 10.028, 11.584], [-4.616, 4.917, 11.637], [-4.75, 11.692, 11.813], [-6.453, 8.093, 13.791], [2.975, 5.546, 14.282], [0.56, 7.182, 14.332], [-4.644, 5.806, 14.336], [-1.72, 3.718, 14.437], [-2.452, 9.296, 14.478], [-8.644, 6.678, 15.493], [0.245, 9.653, 15.765], [-1.966, 6.598, 15.78], [-6.932, 9.681, 15.922], [0.401, 4.798, 15.969], [-4.357, 8.08, 15.988], [-1.907, 1.463, 16.031], [-6.473, 4.748, 16.168], [3.05, 5.325, 17.043], [-3.861, 5.388, 17.018], [-3.99, 10.358, 17.056], [0.761, 6.99, 17.198], [-1.709, 8.642, 17.218], [-6.282, 7.006, 17.203], [-1.614, 3.738, 17.218], [0.629, 2.212, 17.305], [-3.698, 2.729, 18.176], [-1.323, 6.007, 18.195], [-5.936, 9.278, 18.219], [-8.324, 6.0, 18.255], [-3.583, 7.517, 18.568], [1.17, 4.319, 18.606], [-1.212, 0.927, 18.606], [-5.835, 4.311, 18.603], [1.167, 6.714, 19.596], [-3.447, 9.955, 19.494], [-1.132, 3.377, 19.575], [-5.786, 6.684, 19.577], [3.465, 5.05, 19.831], [-1.142, 8.316, 19.878], [1.211, 1.746, 19.924], [-3.47, 5.052, 19.816], [-8.179, 5.884, 20.801], [-3.534, 2.648, 20.828], [-5.84, 9.213, 20.842], [-1.227, 5.906, 20.833], [-1.374, 1.099, 21.212], [-6.006, 4.377, 21.199], [0.946, 4.393, 21.213], [-3.685, 7.666, 21.186], [-4.004, 10.343, 22.272], [0.611, 7.082, 22.288], [-6.348, 7.079, 22.281], [-1.695, 3.79, 22.287], [2.941, 5.434, 22.292], [-1.694, 8.709, 22.291], [0.622, 2.152, 22.301], [-4.024, 5.44, 22.267], [-8.974, 6.471, 23.374], [-4.331, 3.202, 23.362], [-6.648, 9.761, 23.374], [-2.018, 6.473, 23.362], [-2.179, 1.666, 23.756], [-6.814, 4.952, 23.746], [0.146, 4.956, 23.756], [-4.496, 8.229, 23.745], [2.42, 5.802, 24.728], [-2.226, 9.088, 24.714], [0.084, 2.536, 24.711], [-4.56, 5.82, 24.693], [-4.538, 10.723, 24.999], [0.094, 7.447, 25.0], [-6.877, 7.456, 25.007], [-2.235, 4.174, 24.997], [-9.141, 6.574, 25.964], [-4.497, 3.301, 25.954], [-6.798, 9.883, 25.97], [-2.166, 6.596, 25.957], [-2.014, 1.553, 26.339], [-6.651, 4.834, 26.341], [0.312, 4.84, 26.34], [-4.329, 8.121, 26.341], [-4.02, 10.36, 27.438], [0.619, 7.074, 27.433], [-6.321, 7.064, 27.428], [-1.674, 3.778, 27.414], [2.93, 5.443, 27.475], [-1.71, 8.726, 27.445], [0.657, 2.129, 27.39], [-3.99, 5.414, 27.38], [-8.314, 6.034, 28.516], [-3.679, 2.766, 28.494], [-6.01, 9.288, 28.519], [-1.391, 6.005, 28.494], [-1.185, 1.012, 28.908], [-5.834, 4.301, 28.879], [1.099, 4.232, 28.906], [-3.554, 7.528, 28.872], [1.256, 6.615, 29.768], [-3.397, 9.926, 29.806], [-1.209, 3.456, 29.892], [-5.863, 6.745, 29.92], [3.55, 5.009, 30.201], [-1.076, 8.26, 30.094], [1.094, 1.818, 30.142], [-3.549, 5.107, 30.12]]}, "structure_relaxed_in_r2scan": {"lattice_angstrom": [[4.639, 6.561, 0.0], [-9.278, 6.561, 0.0], [-0.594, -3.769, 47.143]], "species": ["Ti", "Ti", "Ti", "Ti", "Rh", "Rh", "Rh", "Rh", "Ti", "Rh", "Rh", "Ti", "Ti", "Ti", "Rh", "Rh", "Rh", "Rh", "Rh", "Rh", "Ti", "Ti", "Te", "Cd", "Te", "Te", "Cd", "Te", "Cd", "Te", "Te", "Cd", "Cd", "Te", "Cd", "Te", "Te", "Te", "Cd", "Cd", "Cd", "Te", "Te", "Te", "Cd", "Cd", "Cd", "Te", "Te", "Te", "Cd", "Cd", "Cd", "Te", "Te", "Te", "Cd", "Cd", "Cd", "Te", "Te", "Te", "Cd", "Cd", "Cd", "Te", "Te", "Te", "Cd", "Cd", "Cd", "Te", "Te", "Te", "Cd", "Cd", "Cd", "Te", "Cd", "Cd", "Te", "Cd", "Te", "Cd", "Cd", "Te", "Cd", "Te", "Te", "Te", "Cd", "Te", "Cd", "Te", "Te", "Cd", "Ti", "Ti", "Ti", "Rh", "Rh", "Rh", "Rh", "Rh", "Rh", "Ti", "Ti", "Rh", "Ti", "Ti", "Rh", "Rh", "Rh", "Rh", "Rh", "Ti", "Ti", "Ti", "Ti", "Rh", "Rh", "Rh", "Rh", "Rh", "Rh", "Rh", "Rh", "Ti", "Ti", "Ti", "Ti", "Rh", "Rh", "Rh", "Rh", "Rh", "Rh", "Rh", "Rh", "Ti", "Ti", "Ti", "Ti", "Rh", "Rh", "Rh", "Rh", "Ti", "Ti", "Ti", "Ti", "Rh", "Rh", "Rh", "Rh", "Rh", "Rh", "Rh", "Rh", "Ti", "Ti", "Ti", "Ti", "Rh", "Rh", "Rh", "Rh", "Ti", "Ti", "Ti", "Ti", "Rh", "Rh", "Rh", "Rh", "Rh", "Rh", "Rh", "Rh", "Ti", "Ti", "Ti", "Ti", "Rh", "Rh", "Rh", "Rh", "Rh", "Rh", "Rh", "Rh"], "cartesian_positions_angstrom": [[1.725, 3.278, -15.993], [3.868, 6.345, -15.979], [-2.9, 6.456, -16.021], [-0.687, 9.622, -15.997], [-0.748, 4.882, -15.702], [1.516, 8.133, -15.658], [-3.133, 11.424, -15.667], [-5.45, 8.225, -15.64], [-5.678, 5.908, -14.806], [-3.41, 4.285, -14.766], [-8.089, 7.598, -14.663], [-1.069, 2.623, -14.516], [-3.367, 9.168, -14.439], [1.137, 5.976, -14.469], [-1.098, 7.497, -14.431], [-5.507, 10.708, -14.289], [-1.344, 10.293, -13.555], [-3.743, 6.866, -13.545], [1.098, 3.568, -13.447], [3.356, 6.873, -13.442], [-3.661, 12.188, -13.255], [-6.267, 8.48, -13.189], [-1.648, 5.199, -12.956], [0.982, 8.699, -12.938], [-4.38, 9.995, -11.754], [-5.675, 5.858, -11.869], [-1.836, 8.272, -11.824], [1.887, 5.42, -11.671], [0.011, 1.87, -11.629], [-2.245, 2.05, -9.392], [-7.09, 8.367, -9.299], [0.39, 6.518, -9.451], [-4.843, 6.639, -9.141], [-2.213, 7.773, -9.101], [-0.129, 0.384, -8.648], [-4.678, 4.888, -6.937], [-4.629, 11.376, -6.909], [0.06, 5.024, -6.993], [-2.271, 9.739, -7.044], [-7.037, 9.855, -6.915], [-2.26, 3.374, -6.913], [-2.32, 8.201, -4.639], [-6.959, 8.201, -4.639], [-2.32, 1.64, -4.639], [-4.639, 6.561, -4.639], [-9.278, 6.561, -4.639], [0.0, 6.561, -4.639], [-4.639, 4.92, -2.32], [-4.639, 11.481, -2.32], [0.0, 4.92, -2.32], [-2.32, 9.841, -2.32], [-6.959, 9.841, -2.32], [-2.32, 3.28, -2.32], [-2.32, 8.201, 0.0], [-6.959, 8.201, 0.0], [-2.32, 1.64, 0.0], [-4.639, 6.561, 0.0], [-9.278, 6.561, 0.0], [0.0, 6.561, 0.0], [-4.639, 4.92, 2.32], [-4.639, 11.481, 2.32], [0.0, 4.92, 2.32], [-2.32, 9.841, 2.32], [-6.959, 9.841, 2.32], [-2.32, 3.28, 2.32], [-2.32, 8.201, 4.639], [-6.959, 8.201, 4.639], [-2.32, 1.64, 4.639], [-4.639, 6.561, 4.639], [-9.278, 6.561, 4.639], [0.0, 6.561, 4.639], [-4.64, 4.919, 6.96], [-4.638, 11.493, 6.978], [-0.002, 4.928, 6.907], [-2.328, 9.828, 6.989], [-6.954, 9.863, 6.938], [-2.314, 3.304, 6.927], [-6.947, 8.132, 9.175], [-0.018, 6.565, 9.219], [-4.611, 6.563, 9.283], [2.288, 8.211, 9.219], [4.589, 6.581, 9.308], [-2.334, 8.253, 9.369], [-2.194, 3.551, 11.272], [-6.842, 9.876, 11.358], [0.159, 4.948, 11.442], [-2.441, 10.044, 11.589], [-4.624, 4.934, 11.614], [-4.727, 11.732, 11.761], [-6.396, 8.193, 13.758], [2.954, 5.55, 14.28], [0.565, 7.178, 14.327], [-4.722, 5.828, 14.346], [-1.765, 3.724, 14.435], [-2.391, 9.303, 14.484], [-8.623, 6.583, 15.5], [0.274, 9.643, 15.749], [-1.953, 6.571, 15.765], [-6.952, 9.695, 15.898], [0.426, 4.778, 15.958], [-4.3, 8.057, 16.014], [-1.861, 1.419, 16.065], [-6.487, 4.748, 16.195], [3.073, 5.29, 17.023], [-3.854, 5.361, 16.977], [-3.99, 10.339, 17.057], [0.782, 6.976, 17.201], [-1.679, 8.647, 17.185], [-6.25, 6.995, 17.186], [-1.621, 3.724, 17.24], [0.653, 2.181, 17.232], [-3.778, 2.769, 18.199], [-1.374, 6.036, 18.183], [-5.974, 9.292, 18.244], [-8.347, 6.016, 18.266], [-3.59, 7.53, 18.59], [1.148, 4.304, 18.607], [-1.219, 0.935, 18.617], [-5.863, 4.324, 18.629], [1.118, 6.735, 19.574], [-3.496, 9.977, 19.506], [-1.181, 3.408, 19.573], [-5.834, 6.729, 19.581], [3.423, 5.09, 19.797], [-1.189, 8.329, 19.858], [1.141, 1.78, 19.878], [-3.52, 5.089, 19.797], [-8.194, 5.907, 20.819], [-3.569, 2.673, 20.826], [-5.87, 9.216, 20.838], [-1.259, 5.922, 20.821], [-1.415, 1.122, 21.183], [-6.043, 4.402, 21.188], [0.914, 4.41, 21.172], [-3.719, 7.687, 21.174], [-4.006, 10.343, 22.271], [0.618, 7.075, 22.28], [-6.329, 7.067, 22.295], [-1.684, 3.783, 22.286], [2.949, 5.431, 22.298], [-1.688, 8.704, 22.298], [0.638, 2.138, 22.293], [-4.017, 5.438, 22.286], [-8.924, 6.436, 23.385], [-4.279, 3.167, 23.372], [-6.599, 9.726, 23.385], [-1.966, 6.437, 23.374], [-2.137, 1.635, 23.761], [-6.774, 4.924, 23.766], [0.19, 4.926, 23.758], [-4.453, 8.203, 23.764], [2.479, 5.759, 24.729], [-2.17, 9.051, 24.718], [0.135, 2.499, 24.705], [-4.495, 5.772, 24.713], [-4.476, 10.68, 25.0], [0.146, 7.41, 25.0], [-6.817, 7.413, 25.015], [-2.172, 4.128, 25.004], [-9.094, 6.54, 25.966], [-4.45, 3.281, 25.96], [-6.752, 9.853, 25.97], [-2.128, 6.558, 25.964], [-1.958, 1.516, 26.331], [-6.6, 4.803, 26.347], [0.365, 4.799, 26.334], [-4.285, 8.081, 26.339], [-4.006, 10.348, 27.458], [0.636, 7.063, 27.441], [-6.32, 7.064, 27.444], [-1.666, 3.773, 27.428], [2.939, 5.436, 27.49], [-1.69, 8.711, 27.433], [0.673, 2.12, 27.384], [-3.99, 5.413, 27.405], [-8.363, 6.05, 28.556], [-3.716, 2.786, 28.53], [-6.047, 9.329, 28.562], [-1.426, 6.03, 28.526], [-1.203, 1.026, 28.895], [-5.867, 4.316, 28.908], [1.076, 4.253, 28.91], [-3.575, 7.55, 28.897], [1.202, 6.649, 29.804], [-3.475, 9.973, 29.846], [-1.256, 3.484, 29.93], [-5.907, 6.787, 29.954], [3.5, 5.047, 30.243], [-1.132, 8.308, 30.089], [1.045, 1.857, 30.148], [-3.601, 5.135, 30.161]]}}], "notes_on_the_results": {"notes": ["in cell 1 the two interfaces together are rich in the semiconductor's anions, as the search could choose among a face's endings and add atoms; a real contact with fewer to draw on could have another barrier", "the chemical potentials given are in the middle of the range that the two crystals allow; the search could add or remove atoms at those, as if from a reservoir, and the interface energy includes what that gained; had the two crystals been their only source, with pure elements left over, the same cells would give about 1.4 J/m², or less if those elements reacted in turn", "at electron barriers under 0.12 eV the Fermi level is inside r²SCAN's own conduction band, whose electrons may hold the barrier up", "the calculated gap is 0.2 to 0.4 eV narrower than the measured one"]}, "run_times": ["structure search with the learned potential PET-MAD, 2 runs (172 to 191 atoms): 977 to 1,179 s each on 16 vCPUs (AMD EPYC).", "r²SCAN relaxation in our DFT code, 2 runs (172 to 191 atoms): 221 to 434 s each on 60 vCPUs (AMD EPYC).", "r²SCAN single point in our DFT code (172 atoms): 998 s on 60 vCPUs (AMD EPYC).", "r²SCAN single point in our DFT code (191 atoms): 231 s on 60 vCPUs (AMD EPYC)."]}